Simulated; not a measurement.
{"material": "amorphous ZnSnO₃", "defect": "Li in place of Zn", "method": "These results are calculated by density functional theory, in the hybrid HSE06 unless a key names another functional. The film is modelled by 6 periodic cells, with no surface, which were chosen from 8 for a low energy and a wide gap. First the learned potential PET-MAD-S 1.6 quenched them from the melt at about 60 K/ps, with springs to keep hot anions from pairing. r²SCAN then aged each by keeping whichever of over 100 local disturbances lowered it, and r²SCAN+rVV10 relaxed it to zero stress. Plain r²SCAN then relaxed its atoms once more. Each site is a random Zn atom of a cell. The film only relaxes about the defect, and isn't melted or annealed with it, so an impurity that was there during growth may be bonded otherwise. Our plane-wave PAW DFT code relaxed each charge at fixed volume and spin, first in r²SCAN (500 eV) from distorted starts and from the neighbouring charges' structures, and then in HSE06 (450 eV) from the best of those, at the k-point (¼, ¼, ¼), with Γ too for the band edges. Spin–orbit coupling and zero-point motion are left out. Charged cells have Kumagai and Oba's correction, and vertical levels that of Gake et al., both in our own code, with the film's dielectric constants from perturbation theory in r²SCAN, at Γ in one to three of its cells.", "known_error": "In our tests, mostly on vacancies, H and main-group guests in oxides and nitrides, a site's thermodynamic level in HSE06 moved by 0.05 eV in VASP at the same structures (root mean square), by 0.2 in a cell four times as large, and by 0.2 with 60% more starts, which moved a mean of six sites by 0.1. Most hardly moved, and a few by 1 eV or more. Those starts moved HSE06's vertical levels by 0.4 eV, and formation energies in both HSE06 and r²SCAN by 0.2, apart from two sites in Si₃N₄. Where we compared them, HSE06's gaps of such cells lay from about 1.5 eV under measured ones (SiO₂ and AlN) to about 1 over (Nb₂O₅), so whether a level near an edge is in a real film's gap isn't settled.", "check_against_measurements": "In HSE06, eleven vertical levels in amorphous oxides were 0.9 eV from measured absorption, photoemission and detrapping energies (root mean square), which misses our bar of 0.6, though an absorption also has the attraction that these leave out. The error in a change was 1.2 eV, against 2.1 for predicting none. HSE06's thermodynamic levels in two silicate glasses failed against redox potentials in melts: under 80% of pairs were in order, and changes were worse than predicting none. A melt compensates each charge and these cells don't, and the errors follow the defect's charge, by about 1 eV for each unit.", "definitions": "A level is the Fermi level at which two relaxed charges are equal in energy, whatever barrier lies between them. A vertical level keeps the atoms of its first charge, and has no attraction between electron and hole. Each method's edges are its own highest filled and lowest empty levels of the same cell with nothing added. They can be tail states, and they and the film's own traps can lie on the miscoordinated atoms that a fast quench leaves. U is the level at which a charge gains an electron less that at which it loses one. It is given only at sites where every carrier is on or beside the defect, and the spin on the Li changes in both steps with no bond between anions made or broken, so its mean needn't be the difference of the mean levels. A carrier counts as spread if under about half of it lies in a sphere of 15 atoms' volume. So small a cell can't hold a shallow, hydrogen-like state. A state with no unpaired electron is spin-restricted. Each method has its own state of each charge, which is the lowest that it found, except that one with a spread carrier has to be 0.7 eV lower to count, and one with a carrier trapped elsewhere 0.5 eV. Charges that weren't tried can be lower, as the film itself can trap further carriers. A bond is any contact within 0.45 Å of the covalent radii's sum that no third atom bridges at over 80°. Formation energies have the Fermi level at the method's own valence edge, and exchange atoms with bcc Li and hcp Zn. They leave out what the glass itself gained, where undoing the defect shows a gain. If the Li held all the change, its formal valence would be the charge plus 2. An atom's spin or share is that in its Voronoi cell.", "charges_tried": ["0", "−1"], "site": "6 of 6", "place_angstrom": [4.89, 2.59, 5.84], "bonds_of_the_Zn_that_was_there_in_r2scan": "O at 1.94, O at 2.01, O at 2.03, O at 2.07 Å", "the_host_cells_atoms_by_number_of_bonds_in_r2scan": {"O": {"3": 43, "4": 20}, "Sn": {"5": 6, "6": 15}, "Zn": {"4": 16, "5": 5}}, "structure_before_relaxing_made_from_the_r2scan_host": {"lattice_angstrom": [[10.931, -0.06, -0.038], [-0.057, 10.764, -0.009], [-0.039, -0.009, 11.216]], "positions_angstrom": {"O1": [8.85, 0.82, 0.41], "O2": [0.03, 9.98, 2.48], "O3": [3.78, 0.92, 6.0], "O4": [9.13, 6.54, 5.35], "O5": [6.94, 2.47, 2.72], "O6": [0.09, 7.4, 3.5], "O7": [7.5, 9.18, 10.05], "O8": [3.66, 3.14, 4.32], "O9": [6.67, 7.82, 4.94], "O10": [1.49, 5.23, 7.82], "O11": [2.49, 6.38, 4.69], "O12": [9.9, 8.09, 0.79], "O13": [5.19, 1.1, 9.05], "O14": [1.04, 8.43, 9.97], "O15": [1.39, 2.72, 6.97], "O16": [0.16, 9.62, 6.33], "O17": [8.4, 1.33, 8.66], "O18": [10.15, 7.43, 7.9], "O19": [6.67, 2.05, 6.4], "O20": [10.23, 5.59, 9.91], "O21": [7.55, 6.45, 10.49], "O22": [5.57, 5.61, 3.37], "O23": [9.93, 2.51, 2.31], "O24": [7.69, 4.59, 1.11], "O25": [5.06, 8.12, 0.39], "O26": [9.46, 3.15, 10.82], "O27": [7.79, 9.44, 2.19], "O28": [5.07, 5.14, 11.92], "O29": [5.25, 8.93, 8.5], "O30": [4.6, 8.67, 2.99], "O31": [5.09, 5.97, 9.47], "O32": [0.3, 4.28, 4.61], "O33": [3.5, 3.14, 10.13], "O34": [3.05, 5.8, 2.16], "O35": [7.09, 6.81, 7.83], "O36": [1.99, 7.91, 7.73], "O37": [4.65, 6.7, 6.61], "O38": [9.16, 1.73, 5.3], "O39": [0.8, 2.66, 9.71], "O40": [2.32, 9.14, 4.65], "O41": [3.38, 0.27, -0.01], "O42": [0.52, 0.4, 0.07], "O43": [6.07, 10.71, 4.37], "O44": [2.33, 0.14, 8.51], "O45": [4.39, 9.18, 6.18], "O46": [8.46, 4.35, 4.12], "O47": [1.25, 1.35, 3.98], "O48": [6.56, 2.66, 10.96], "O49": [4.16, 3.8, 7.36], "O50": [7.84, 9.45, 6.82], "O51": [10.45, 5.29, 1.55], "O52": [6.58, 4.74, 5.91], "O53": [3.79, 0.43, 2.8], "O54": [4.28, 2.77, 1.44], "O55": [10.21, 10.38, 8.95], "O56": [8.44, 6.71, 2.8], "O57": [9.21, 9.49, 4.53], "O58": [6.89, 4.1, 8.69], "O59": [9.34, 4.28, 7.21], "O60": [1.84, 5.34, 10.55], "O61": [5.78, 0.16, 0.94], "O62": [2.3, 8.64, 1.45], "O63": [1.64, 3.3, 1.23], "Sn64": [4.01, 10.29, 4.56], "Sn65": [5.57, 5.25, 7.63], "Sn66": [2.43, 3.54, 8.43], "Sn67": [6.09, 7.77, 9.91], "Sn68": [9.93, 1.39, 9.9], "Sn69": [8.26, 2.65, 1.21], "Sn70": [8.15, 3.34, 5.93], "Sn71": [9.49, 8.31, 6.16], "Sn72": [0.61, 9.2, 0.56], "Sn73": [0.19, 4.24, 11.27], "Sn74": [0.83, 6.62, 9.08], "Sn75": [0.87, 9.58, 8.2], "Sn76": [7.26, 6.0, 4.41], "Sn77": [6.1, 8.25, 6.81], "Sn78": [6.52, 4.71, 10.6], "Sn79": [9.45, 8.53, 2.76], "Sn80": [2.96, 7.67, 6.04], "Sn81": [4.05, 9.67, 1.27], "Sn82": [3.22, 4.43, 0.62], "Sn83": [4.84, 1.62, 10.95], "Sn84": [10.13, 5.52, 3.56], "Zn85": [8.95, 6.29, 0.67], "Zn86": [6.49, 8.99, 3.42], "Zn87": [2.28, 2.12, 5.45], "Zn88": [10.54, 2.41, 4.13], "Zn89": [4.13, 10.63, 7.94], "Zn90": [0.66, 10.25, 4.46], "Zn91": [6.7, 2.13, 8.45], "Zn92": [7.51, 10.12, 0.45], "Zn93": [8.22, 10.15, 8.62], "Zn94": [5.88, 4.02, 2.28], "Zn95": [1.99, 7.36, 3.0], "Zn96": [-0.34, 0.94, 1.79], "Zn97": [8.82, 5.83, 8.37], "Zn98": [3.6, 5.01, 3.98], "Zn99": [4.8, 6.81, 1.9], "Zn100": [5.79, 1.03, 2.75], "Zn101": [7.88, 0.27, 5.33], "Zn102": [1.96, 1.11, 10.2], "Zn103": [0.22, 4.29, 6.56], "Zn104": [2.72, 2.17, 2.69], "Li105": [4.89, 2.59, 5.84]}}, "gap_in_hse06_ev": 2.66, "gap_in_r2scan_ev": 1.42, "levels": [{"charges": "0/−1", "above_valence_edge_in_hse06_ev": 1.02, "below_conduction_edge_in_hse06_ev": 1.64, "above_valence_edge_in_r2scan_ev": 0.23, "notes_on_hse06": ["Here the spin changes on the atoms beside the Li, and hardly on the Li itself."]}], "vertical_levels": [{"from_charge": "0", "to_charge": "−1", "above_valence_edge_in_hse06_ev": 2.59, "below_conduction_edge_in_hse06_ev": 0.07}], "gained_by_the_glass_itself_in_hse06_ev": 0.02, "states_in_hse06": [{"charge": "0", "unpaired_electrons": 1, "carriers": "on or beside the defect", "lowest_of_the_charges_tried_at_fermi_levels": "below 1.02 eV", "formation_energy_in_r2scan_ev": 0.58, "bonds_of_the_added_Li": "O at 1.88, O at 1.92, O at 1.98 Å", "atoms_with_most_spin": [{"atom": "O3", "spin": 0.75, "from_the_added_atom_angstrom": 1.9, "bonds": "Li at 1.92, Zn at 1.97, Sn at 2.06 Å"}, {"atom": "O8", "spin": 0.21, "from_the_added_atom_angstrom": 2.4, "bonds": "Zn at 1.91, Zn at 1.99, Zn at 2.03 Å"}], "other_minima": [{"uncorrected_energy_over_this_in_hse06_ev": 0.42, "unpaired_electrons": 1}, {"uncorrected_energy_over_this_in_hse06_ev": 0.8, "unpaired_electrons": 1}], "unpaired_electrons_tried_in_either_method": [1], "starts": {"HSE06": 4, "r²SCAN": 9}, "largest_force_ev_per_angstrom": 0.024, "relaxed_positions_of_atoms_that_moved_over_0.15_angstrom": {"O3": [3.69, 1.11, 5.62], "O4": [8.88, 6.72, 5.7], "O6": [0.1, 7.18, 3.46], "O8": [3.47, 3.07, 4.17], "O9": [6.58, 7.97, 4.96], "O10": [1.39, 5.33, 7.76], "O11": [2.62, 6.39, 4.61], "O13": [5.43, 0.95, 9.13], "O16": [0.02, 9.86, 6.47], "O18": [10.03, 7.54, 7.93], "O19": [6.57, 2.14, 6.48], "O20": [10.43, 5.62, 10.02], "O24": [7.85, 4.56, 1.08], "O27": [7.87, 9.27, 2.18], "O28": [5.17, 4.94, 11.97], "O29": [5.1, 8.79, 8.59], "O33": [3.49, 2.82, 10.13], "O34": [3.1, 5.65, 2.07], "O35": [6.95, 6.95, 7.91], "O36": [1.85, 8.01, 7.6], "O38": [8.95, 1.75, 5.33], "O41": [3.57, -0.02, -0.29], "O42": [0.67, 0.42, 0.1], "O43": [5.91, 10.83, 4.27], "O47": [1.09, 1.32, 4.04], "O49": [4.06, 3.91, 7.48], "O50": [7.7, 9.61, 6.82], "O51": [10.56, 5.22, 1.45], "O52": [6.57, 4.89, 6.01], "O53": [3.56, 0.33, 2.68], "O54": [4.29, 2.52, 1.4], "O55": [10.2, 10.33, 9.1], "O56": [8.5, 6.65, 2.95], "O57": [9.46, 9.41, 4.44], "O60": [2.09, 5.0, 10.36], "Sn64": [3.92, 10.22, 4.42], "Sn66": [2.38, 3.7, 8.56], "Sn71": [9.4, 8.55, 6.21], "Sn73": [0.31, 4.16, 11.19], "Sn74": [0.7, 6.75, 8.92], "Sn76": [7.26, 6.15, 4.54], "Sn77": [5.97, 8.35, 6.82], "Sn79": [9.55, 8.4, 2.71], "Sn82": [3.35, 4.2, 0.62], "Sn83": [4.98, 1.51, 10.97], "Sn84": [10.08, 5.33, 3.37], "Zn85": [9.24, 6.29, 0.32], "Zn86": [6.51, 9.15, 3.41], "Zn87": [2.13, 2.31, 5.42], "Zn88": [10.37, 2.3, 4.19], "Zn89": [4.07, 10.36, 8.75], "Zn94": [6.31, 4.23, 2.37], "Zn95": [1.97, 7.17, 2.89], "Zn97": [8.69, 6.03, 7.69], "Zn100": [5.5, 1.31, 2.72], "Zn101": [7.41, 0.57, 5.53], "Zn102": [2.1, 1.22, 10.29], "Zn104": [2.51, 2.07, 2.68], "Li105": [4.77, 2.59, 6.18]}}, {"charge": "−1", "unpaired_electrons": 0, "lowest_of_the_charges_tried_at_fermi_levels": "above 1.02 eV", "formation_energy_in_r2scan_ev": 0.8, "correction_included_in_hse06_ev": 0.24, "bonds_of_the_added_Li": "O at 1.93, O at 1.94, O at 2.08, O at 2.26 Å", "other_minima": [{"uncorrected_energy_over_this_in_hse06_ev": 0.06, "unpaired_electrons": 0}], "unpaired_electrons_tried_in_either_method": [0], "starts": {"HSE06": 2, "r²SCAN": 10}, "largest_force_ev_per_angstrom": 0.037, "relaxed_positions_of_atoms_that_moved_over_0.15_angstrom": {"O4": [8.92, 6.68, 5.67], "O6": [0.1, 7.2, 3.44], "O8": [3.56, 3.1, 4.22], "O13": [5.34, 1.01, 9.05], "O16": [0.09, 9.8, 6.47], "O20": [10.38, 5.61, 9.99], "O28": [5.14, 5.0, 11.94], "O33": [3.47, 2.87, 10.12], "O41": [3.46, 0.12, -0.09], "O43": [5.94, 10.83, 4.3], "O51": [10.52, 5.23, 1.41], "O53": [3.64, 0.38, 2.79], "O54": [4.29, 2.58, 1.39], "O57": [9.5, 9.41, 4.45], "O60": [2.04, 5.05, 10.34], "Sn66": [2.4, 3.69, 8.53], "Sn71": [9.46, 8.51, 6.2], "Sn73": [0.29, 4.16, 11.17], "Sn74": [0.75, 6.7, 8.95], "Sn76": [7.28, 6.12, 4.5], "Sn82": [3.32, 4.24, 0.61], "Sn83": [4.92, 1.5, 10.92], "Sn84": [10.09, 5.34, 3.34], "Zn85": [9.21, 6.33, 0.28], "Zn94": [6.2, 4.19, 2.32], "Zn95": [1.98, 7.21, 2.9], "Zn97": [8.75, 5.98, 7.68], "Zn100": [5.52, 1.29, 2.71], "Zn101": [7.49, 0.54, 5.52], "Zn102": [2.08, 1.2, 10.26], "Li105": [4.81, 2.56, 6.03]}}]}